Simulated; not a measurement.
{"formula": "La6P2Te3Se", "space_group": "C2/m", "property": "optical response and colour of a metal", "method": {"name": "r²SCAN+rVV10", "program": "dft", "known_error": "In our tests on 21 metals, its reflectance near 633 nm missed the measured one by 4 percentage points in the median, but by 19 to 28 in copper, TiN and AuAl₂, and in an earlier test by 38 in VN."}, "notes": ["The spectrum is that of independent particles, without local fields or spin–orbit coupling. The free electrons' damping isn't calculated, but taken as 0.1 eV. The transitions between bands are smeared by 0.1 eV, and their lifetimes, which would smooth peaks and dips, are left out.", "A reflectance is a flat surface's at normal incidence, and the colour is that of its mirror reflection in daylight. They and ε are means over polarisations. The film is free-standing and has that mean ε, and the sunlight is AM1.5G. The sphere is far smaller than the wavelength, and a value for a range is a mean over photon energy. The dip is the lowest clear local minimum from 390 to 750 nm, and its place is only rough.", "r²SCAN+rVV10 misplaces the f levels of La, so the transitions from or to them are unreliable.", "The lowest plasmon is taken as the first energy at which ε₁ rises through zero with an ε₂ under 2, or under 5 if that zero is sharp. The strongest peak of energy loss can lie far higher."], "structure": {"cell": {"a": 19.432, "b": 4.371, "c": 8.96, "beta": 105.01}, "sites": [["La", "4i", 0.1646, 0, 0.6086], ["La", "4i", 0.1749, 0, 0.0644], ["La", "4i", 0.4894, 0, 0.2577], ["P", "4i", 0.3331, 0, 0.1669], ["Te", "2a", 0, 0, 0], ["Te", "4i", 0.3361, 0, 0.6666], ["Se", "2c", 0, 0, 0.5]], "relaxed_in": "r²SCAN+rVV10", "starting_structure": "a calculated one from the Alexandria database"}, "values": {"unscreened_plasma_energy_of_free_electrons_eV": 2.65, "least_unscreened_plasma_energy_over_polarisations_eV": 2.12, "polarisation_of_plasmon_and_onset": "in the direction in which the crystal conducts best", "lowest_plasmon_eV": 1.64, "interband_onset_eV": null, "width_of_clear_window_above_plasmon_eV": 0.0, "reflectance_percent": {"450 nm": 25, "550 nm": 21, "633 nm": 12, "650 nm": 11}, "permittivity_at_633_nm": {"ε1": 3.6, "ε2": 1.7}, "dip_in_reflectance": {"wavelength_nm": 680, "reflectance_percent": 10}, "interband_ε2": {"0.5 eV": 41, "0.75 eV": 16, "1 eV": 13, "1.25 eV": 4.9, "1.5 eV": 2.6, "2 eV": 1.7, "3 eV": 4.8, "5 eV": 8.9}, "colour_CIELAB": {"L*": 52, "a*": -9, "b*": -9, "C*": 13}, "sunlight_absorbed_by_an_opaque_piece_percent": 60, "daylight_through_a_10_nm_film_percent": 72, "width_of_hyperbolic_range_eV": 0.0, "absorption_of_a_small_sphere_in_water_um2_per_um3": {"400 to 700 nm": 8.9, "700 to 1350 nm": 22}, "mean_interband_ε2_from_800_to_2500_nm": 12}, "ground_state": {"method": "r²SCAN+rVV10", "program": "dft", "energy_above_hull_meV_per_atom": 0, "magnetic_order": "none"}, "notes_on_the_results": {"notes": ["The free electrons' plasma energy is 2.65 eV (3.0 along b, 2.7 at 30° from c and 2.1 at 15° from a). The plasmon is given for light polarised in the direction in which the crystal conducts best. With the transitions between bands, the lowest plasmon lies at 1.64 eV, where that polarisation's ε₁ rises through zero and ε₂, with the free electrons' part, is 1.6.", "Up to 8 eV, the mean ε₂ of the transitions between bands has a local peak of 9.1 at 4.5 eV. For light polarised in the direction in which the crystal conducts best, the ε₂ of the transitions between bands is already over 1 at 0.3 eV, the lowest energy that is looked at, so no onset is given. It is over 1 at the plasmon, so no clear window, in which it would stay under 1, opens there.", "At 633 nm, depending on the polarisation, the reflectance runs from 11 to 14%, a contrast of 3 points.", "Between 0.5 and 5 eV, a small sphere of it in water absorbs with its most prominent peak at 1.43 eV, where its cross-section for each volume is 57 μm² per μm³ and ε is −3.3 + 2.0i for the polarisation that absorbs most. The sphere's plasmon needs ε₁ near −3.5 and a small ε₂.", "From 0.57 eV to 0.90 eV, ε₁ is negative for one polarisation and positive for another, and that is the widest of several such stretches. But to count as hyperbolic it has to be larger in size than ε₂ in both, and no such range is 0.05 eV wide. Within that stretch it comes nearest at 0.68 eV, where ε is −39 + 19i along b and 14 + 14i at 36° from c."]}, "run_times": {"this_property": ["r²SCAN+rVV10 single point with independent-particle optics (12 atoms, 200 k-points, 100-point k-mesh for the optics, 242 bands, k·p interpolation between the k-points): 1.7 min on 16 vCPUs (AMD EPYC)."]}}